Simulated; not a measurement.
{"formula": "HgCd3Te4", "space_group": "P-43m", "property": "quasiparticle band gap", "method": {"name": "G₀W₀ from r²SCAN, without phonons or spin–orbit coupling, but for the values that name the coupling", "program": "dft", "known_error": "In our tests on 16 semiconductors with heavy atoms, none an oxide, G₀W₀ from r²SCAN missed the measured band gap by 0.2 eV on average without spin–orbit coupling, and by 0.13 with it."}, "notes": ["For the gap with spin–orbit coupling, each band edge is moved as the coupling moves it in r²SCAN.", "The DFT code gives the quasiparticle levels, and our own scripts extrapolate them in plane waves and k-points and interpolate them onto a denser mesh of k-points.", "The remaining notes are on the crystal's structure and ground state.", "The ground state's two gaps alone don't show whether spin–orbit coupling has inverted the bands."], "values": {"band_gap_eV": 1.23, "gap_type": "direct", "valence_top_at": "Γ", "conduction_bottom_at": "Γ", "least_direct_gap_eV": 1.23, "numerical_error_eV": 0.06, "quasiparticle_weight_at_valence_top": 0.76, "quasiparticle_weight_at_conduction_bottom": 0.79, "gap_between_the_same_states_in_r²SCAN_eV": 0.74, "gap_between_the_same_states_with_bare_exchange_eV": 5.6, "band_gap_with_spin_orbit_eV": 0.97, "least_direct_gap_with_spin_orbit_eV": 0.97}, "measured": ["Measured on Cd0.75Hg0.25Te (alloy, F-43m): optical gap 1.15 eV (film, electrodeposited as x = 0.72, annealed at 300 C with Hg loss, optical absorption).", "Measured on Cd0.75Hg0.25Te (alloy, F-43m): optical gap 1.03 eV (film, electrodeposited, annealed at 300 C, optical absorption)."], "structure": {"cell": {"a": 6.519}, "sites": [["Hg", "1a", 0, 0, 0], ["Cd", "3c", 0, 0.5, 0.5], ["Te", "4e", 0.2506, 0.2506, 0.2506]], "relaxed_in": "r²SCAN+rVV10", "starting_structure": "an ordered model of a disordered alloy, made by putting other elements into a structure from the Materials Project or the Crystallography Open Database and relaxing it with the learned potential PET-OMat"}, "ground_state": {"method": "r²SCAN+rVV10", "program": "dft", "energy_above_hull_meV_per_atom": 4, "band_gap_eV": 0.71, "band_gap_with_spin_orbit_eV": 0.45, "magnetic_order": "none"}, "notes_on_the_results": {"notes": ["G₀W₀ starts from r²SCAN without rVV10, whose gap on this structure is 0.74 eV.", "On 128 k-points, with the screening and the empty bands cut off at 100 eV, G₀W₀'s gap is an unconverged 1.16 eV. Extrapolating the mesh, from 54 and 128 points, changes that by +0.03 eV. Extrapolating the basis, by runs with harder PAW files and cutoffs of up to 260 eV on a coarser mesh, and by a remainder that is fitted to higher cutoffs in small cells, changes it by +0.03 eV. The numerical error is about ±0.06 eV, mostly from the basis."]}, "run_times": {"this_property": ["G₀W₀@r²SCAN quasiparticle energies with their ground state, 4 runs (8 atoms): from 10 s (2 k-points, 701 bands, 100 eV screening cutoff) to 62 s (32 k-points, 701 bands, 100 eV screening cutoff) on 4 vCPUs (AMD EPYC), summing to 2.2 min.", "G₀W₀@r²SCAN quasiparticle energies with their ground state, 2 runs (8 atoms): 27 s (54 k-points, 701 bands, 100 eV screening cutoff) and 33 s (2 k-points, 2,710 bands, 260 eV screening cutoff) on 16 vCPUs (AMD EPYC).", "G₀W₀@r²SCAN quasiparticle energies with their ground state (8 atoms, 128 k-points, 701 bands, 100 eV screening cutoff): 89 s on 60 vCPUs (Intel Xeon).", "r²SCAN+rVV10 single point with band energies, 2 runs (8 atoms, 5×5×5 k-mesh, bands at 8 k-points): 10 to 14 s each on 4 vCPUs (AMD EPYC).", "r²SCAN single point, 2 runs (8 atoms): 6 s (32 k-points) and 10 s (128 k-points) on 4 vCPUs (AMD EPYC).", "r²SCAN single point with band energies, 2 runs (8 atoms, 5×5×5 k-mesh): 9 s (bands at 2 k-points) and 16 s (bands at 36 k-points) on 4 vCPUs (AMD EPYC).", "r²SCAN+SOC single point with band energies (8 atoms, 54 k-points, with a search for the band edges over many further k-points): 12 s on 16 vCPUs (AMD EPYC).", "Together these used 2.0 vCPU-hours."]}}